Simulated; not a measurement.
{"material": "amorphous SiO₂/largely crystalline HfO₂ with an oxide layer of 75% In and 25% Ti", "family": "dipole layers between amorphous silica and largely crystalline hafnia", "design": {"dopant": "In", "codopant": "Ti", "share": 25}, "added_cations_1e14_per_cm2": {"In": 5.44, "Ti": 1.81}, "method": "Learned potentials made this structure. NEP89 quenched the two films, and PET-MAD relaxed them, and then, with every mass set to 25 u, melted the middle of the stack at 5000 K, held it at 3200 K for 4.5 ps, cooled it to 1400 K in 9 ps and then to 100 K, and relaxed it. r²SCAN at 500 eV (PAW, Γ point, dipole correction) then relaxed it for up to 12 steps, towards 0.12 eV/Å. Atoms tagged 0 stayed where the potentials put them, and those tagged 2 moved as one body. The undoped stacks' and crystalline oxides' values were calculated beforehand in the DFT code, with the same PAW files. A threshold shift is the vacuum step of a blank, which is the same stack with a layer of HfO₂, less this stack's.", "check_against_measurements": "This method missed its check: for six elements, differences between mean shifts were 0.32 V off, where 0.25 was allowed and predicting no change gives 0.44. That supports a large change's direction, and not its size. The other quantities are unchecked. No measured shift was compared for In. Measured with Ti alone, in other stacks: about +0.25 V for 1 nm of its oxide (Maeng et al., Applied Physics Letters 96, 082905, 2010).", "limits": "There is no silicon channel, gate metal or fixed charge, and the layer was put at the interface by hand. The potentials have no explicit long-range electrostatics. PET-MAD's energies favour large dipoles more than r²SCAN's do, so it probably exaggerates differences between layers. The slab's free faces can set its gap. The melt's height is fixed by an assumed volume for each oxide, which the added thickness mostly repeats.", "note": "This is one small glass. Its step scatters from glass to glass by 0.6 to 1.2 V, depending on the layer, so only the mean of many is a prediction. A state's shares are as the DFT code divides it among the atoms, and another division would give other shares.", "zero_of_the_shifts": "The blank only adds HfO₂ to HfO₂, which should shift nothing, yet its vacuum step lies 0.26 ± 0.05 V from that of the stack with no layer, for an unknown cause. So the zero of these shifts is unsure by about that much, and those from the blank were mostly more negative than the measured ones. This layer's mean shift is negative from the blank and positive from the stack with no layer, so the calculation doesn't show which way it moves a threshold.", "threshold_shift_of_all_cells_V": {"mean": -0.043, "standard_error": 0.065, "cells": 127, "mean_from_the_stack_with_no_layer": 0.22}, "r2SCAN": {"vacuum_step_hafnia_less_silica_eV": -2.446, "slab_gap_eV": 2.719, "highest_filled_state_shares": {"Si": 0.0, "O": 0.93, "Hf": 0.05, "In": 0.02, "Ti": 0.0}, "lowest_empty_state_shares": {"Si": 0.0, "O": 0.39, "Hf": 0.03, "In": 0.36, "Ti": 0.21}, "threshold_shift_V": 0.973, "largest_force_left_eV_per_angstrom": 0.095, "dopants": {"In": {"effective_coordination_number": 4.23, "oxygen_bond_angstrom": 2.104, "share_of_its_oxygens_on_Si": 0.13, "share_of_its_oxygens_on_Hf": 0.74}, "Ti": {"effective_coordination_number": 4.68, "oxygen_bond_angstrom": 1.89, "share_of_its_oxygens_on_Si": 0.1, "share_of_its_oxygens_on_Hf": 0.6}}, "Si_O_Si_bridges": 45, "oxygens_on_one_Si": 6, "O_O_bonds": 0}, "structure_from_the_learned_potentials": {"cell_angstrom": [10.5, 10.5, 29.0], "elements": "Si Si O O O O O Si O O Si O O O Si O O O Si O O Si Si O O O O Si O O O O Si O Si O Si O Si O O O O O Si O Si Si Si O O Si Si O O O O O O Si O O O O O Si O Si Si O Si O O O O Hf O Hf Hf Hf O O O O O O Hf Hf Hf O O O Hf Hf Hf O O O O O Hf O O O O Hf Hf O O Hf O Hf O O O Hf Hf O O O Hf Hf O O Hf O Hf Hf O Hf O Hf O O O O O O O O O O O O O O In In O O O O O O Ti O O O In In In Ti In O O", "tags": "000111010100000011001001000110110001111011011111100000000101101100010110222122122112112112122112112122221111222212121212121111222122111111112222111111111111111111111", "positions_angstrom": [[7.484, 8.54, 6.222], [7.099, 0.85, 6.211], [1.597, 6.34, 5.88], [5.321, 10.452, 11.708], [5.314, 6.458, 11.255], [8.095, 10.242, 11.443], [4.735, 9.194, 8.889], [1.656, 9.006, 11.502], [6.748, 2.186, 5.345], [0.139, 9.508, 11.267], [2.865, 2.581, 6.347], [6.34, 3.605, 7.455], [8.898, 7.745, 6.269], [1.711, 3.65, 5.911], [1.023, 4.974, 6.522], [5.766, 0.5, 7.111], [2.275, 5.227, 12.999], [7.951, 4.235, 12.778], [5.43, 6.338, 5.986], [4.28, 2.982, 5.707], [6.957, 2.038, 11.685], [6.027, 9.98, 8.361], [9.657, 0.68, 8.041], [9.969, 2.986, 11.601], [5.428, 6.012, 7.601], [2.886, 7.628, 7.837], [1.308, 4.886, 8.124], [5.21, 4.882, 10.829], [1.362, 6.109, 10.498], [9.919, 5.189, 6.33], [6.596, 0.439, 9.517], [10.209, 5.611, 12.409], [6.574, 5.019, 8.238], [10.076, 2.051, 8.835], [5.82, 3.424, 5.914], [1.585, 3.051, 10.124], [6.736, 0.553, 11.121], [3.875, 1.521, 13.22], [1.25, 6.135, 12.144], [6.456, 7.503, 5.556], [3.683, 1.602, 10.468], [9.89, 4.592, 9.653], [7.07, 8.876, 7.77], [1.527, 7.709, 12.485], [6.67, 3.194, 12.797], [6.504, 4.744, 9.815], [9.584, 4.131, 12.73], [3.845, 0.699, 11.833], [9.173, 9.356, 10.576], [3.097, 2.569, 7.947], [2.08, 8.963, 5.751], [1.762, 10.338, 6.581], [2.645, 7.499, 6.232], [8.332, 1.097, 7.231], [2.472, 10.2, 8.025], [7.482, 9.965, 5.411], [10.321, 6.966, 8.281], [2.426, 8.622, 10.138], [4.007, 6.961, 5.543], [0.468, 5.744, 9.211], [2.604, 10.179, 12.082], [2.395, 1.121, 5.826], [9.382, 10.004, 9.099], [3.958, 4.213, 10.001], [0.201, 0.15, 6.911], [9.241, 6.435, 7.159], [7.943, 5.784, 7.851], [10.471, 3.103, 10.032], [3.154, 8.936, 8.759], [6.297, 7.277, 15.021], [3.095, 2.866, 9.581], [5.884, 4.93, 5.258], [5.545, 4.177, 21.725], [5.547, 7.678, 21.719], [8.072, 0.684, 21.919], [0.184, 7.896, 19.66], [8.07, 7.682, 21.916], [4.288, 0.677, 23.303], [5.41, 0.781, 19.551], [9.538, 4.18, 23.314], [2.818, 7.674, 21.91], [3.713, 7.788, 18.339], [4.178, 5.657, 19.393], [0.298, 0.69, 21.721], [9.109, 5.956, 16.051], [1.158, 6.001, 19.966], [4.29, 4.175, 23.308], [8.141, 2.452, 18.25], [2.682, 9.542, 17.481], [5.578, 2.429, 23.682], [9.316, 0.546, 18.006], [0.294, 4.178, 21.731], [9.538, 7.68, 23.303], [4.836, 1.392, 14.902], [0.453, 3.999, 19.612], [3.139, 2.423, 23.737], [3.999, 10.151, 18.986], [1.158, 5.468, 16.193], [0.33, 9.432, 23.665], [6.316, 2.606, 14.245], [1.707, 9.428, 22.198], [0.296, 7.676, 21.721], [2.822, 0.68, 21.912], [3.14, 9.425, 23.723], [6.818, 4.115, 18.008], [0.219, 0.683, 19.621], [5.515, 4.145, 19.566], [0.682, 9.602, 16.049], [8.389, 5.935, 23.736], [9.542, 0.681, 23.306], [5.549, 0.688, 21.723], [1.702, 2.428, 22.211], [9.095, 7.55, 18.413], [5.578, 9.428, 23.67], [6.829, 0.753, 18.107], [6.954, 5.93, 22.208], [2.818, 2.379, 17.395], [8.07, 4.181, 21.928], [9.571, 4.479, 18.211], [3.14, 5.93, 23.734], [5.309, 7.499, 19.586], [6.957, 9.432, 22.206], [1.495, 2.328, 20.159], [5.969, 10.223, 14.843], [7.986, 9.438, 18.356], [9.524, 2.414, 19.71], [4.287, 7.675, 23.298], [1.702, 5.925, 22.21], [8.391, 9.431, 23.734], [2.52, 6.059, 17.995], [0.329, 5.932, 23.682], [6.954, 2.431, 22.213], [1.226, 7.741, 17.867], [1.506, 0.807, 17.995], [6.55, 9.349, 19.97], [4.38, 2.542, 18.894], [6.689, 5.956, 20.043], [3.734, 3.098, 15.699], [9.38, 9.513, 19.891], [3.763, 5.753, 16.443], [8.39, 2.43, 23.742], [5.578, 5.929, 23.675], [0.33, 2.427, 23.685], [2.819, 4.176, 21.925], [3.317, 8.731, 15.863], [10.117, 3.816, 14.236], [4.832, 7.519, 16.319], [7.911, 5.904, 17.846], [7.896, 8.293, 13.259], [8.993, 2.649, 16.433], [1.442, 9.439, 20.043], [1.078, 2.786, 16.267], [6.44, 7.612, 17.907], [3.695, 0.743, 16.563], [10.145, 4.266, 16.022], [8.328, 9.029, 16.288], [8.583, 7.856, 10.467], [6.74, 2.487, 20.106], [10.163, 7.785, 16.29], [7.136, 7.218, 11.733], [10.465, 1.01, 16.283], [7.149, 8.819, 14.79], [2.72, 4.722, 14.905], [2.062, 4.116, 18.366], [5.419, 4.045, 12.201]]}, "structure_after_r2SCAN": {"cell_angstrom": [10.5, 10.5, 29.0], "elements": "Si Si O O O O O Si O O Si O O O Si O O O Si O O Si Si O O O O Si O O O O Si O Si O Si O Si O O O O O Si O Si Si Si O O Si Si O O O O O O Si O O O O O Si O Si Si O Si O O O O Hf O Hf Hf Hf O O O O O O Hf Hf Hf O O O Hf Hf Hf O O O O O Hf O O O O Hf Hf O O Hf O Hf O O O Hf Hf O O O Hf Hf O O Hf O Hf Hf O Hf O Hf O O O O O O O O O O O O O O In In O O O O O O Ti O O O In In In Ti In O O", "tags": "000111010100000011001001000110110001111011011111100000000101101100010110222122122112112112122112112122221111222212121212121111222122111111112222111111111111111111111", "positions_angstrom": [[7.484, 8.54, 6.222], [7.099, 0.85, 6.211], [1.597, 6.34, 5.88], [5.298, 10.427, 11.667], [5.225, 6.467, 11.202], [8.097, 10.281, 11.444], [4.735, 9.194, 8.889], [1.637, 8.974, 11.499], [6.748, 2.186, 5.345], [0.112, 9.463, 11.286], [2.865, 2.581, 6.347], [6.34, 3.605, 7.455], [8.898, 7.745, 6.269], [1.711, 3.65, 5.911], [1.023, 4.974, 6.522], [5.766, 0.5, 7.111], [2.224, 5.138, 12.861], [7.868, 4.267, 12.679], [5.43, 6.338, 5.986], [4.28, 2.982, 5.707], [6.888, 2.045, 11.66], [6.027, 9.98, 8.361], [9.657, 0.68, 8.041], [9.885, 2.963, 11.521], [5.428, 6.012, 7.601], [2.886, 7.628, 7.837], [1.308, 4.886, 8.124], [5.148, 4.889, 10.791], [1.35, 6.126, 10.458], [9.919, 5.189, 6.33], [6.606, 0.436, 9.508], [10.155, 5.609, 12.34], [6.574, 5.019, 8.238], [10.076, 2.051, 8.835], [5.82, 3.424, 5.914], [1.57, 3.059, 10.13], [6.717, 0.55, 11.108], [3.844, 1.548, 13.117], [1.21, 6.113, 12.083], [6.456, 7.503, 5.556], [3.649, 1.562, 10.408], [9.877, 4.602, 9.629], [7.07, 8.876, 7.77], [1.506, 7.67, 12.478], [6.594, 3.212, 12.752], [6.485, 4.764, 9.821], [9.495, 4.132, 12.6], [3.817, 0.667, 11.767], [9.151, 9.363, 10.571], [3.097, 2.569, 7.947], [2.08, 8.963, 5.751], [1.762, 10.338, 6.581], [2.645, 7.499, 6.232], [8.332, 1.097, 7.231], [2.472, 10.2, 8.025], [7.482, 9.965, 5.411], [10.321, 6.966, 8.281], [2.419, 8.615, 10.136], [4.007, 6.961, 5.543], [0.456, 5.746, 9.187], [2.582, 10.156, 12.079], [2.395, 1.121, 5.826], [9.392, 10.018, 9.108], [3.932, 4.198, 9.956], [0.201, 0.15, 6.911], [9.241, 6.435, 7.159], [7.943, 5.784, 7.851], [10.461, 3.111, 9.993], [3.154, 8.936, 8.759], [6.152, 7.152, 14.674], [3.069, 2.854, 9.563], [5.884, 4.93, 5.258], [5.263, 3.994, 21.399], [5.265, 7.495, 21.393], [7.79, 0.501, 21.594], [-0.066, 7.706, 19.338], [7.787, 7.499, 21.59], [4.006, 0.494, 22.977], [5.168, 0.596, 19.237], [9.256, 3.997, 22.989], [2.536, 7.491, 21.584], [3.484, 7.655, 18.037], [3.966, 5.494, 19.086], [0.016, 0.507, 21.395], [8.951, 5.801, 15.735], [0.914, 5.829, 19.663], [4.008, 3.992, 22.982], [7.906, 2.255, 17.931], [2.456, 9.365, 17.119], [5.296, 2.246, 23.356], [9.078, 0.367, 17.682], [0.012, 3.995, 21.406], [9.256, 7.498, 22.978], [4.772, 1.347, 14.793], [0.231, 3.831, 19.288], [2.857, 2.24, 23.411], [3.716, 10.041, 18.68], [1.008, 5.319, 15.98], [0.048, 9.249, 23.34], [6.252, 2.61, 14.2], [1.424, 9.245, 21.872], [0.014, 7.493, 21.395], [2.54, 0.498, 21.586], [2.857, 9.242, 23.398], [6.612, 3.939, 17.678], [-0.032, 0.494, 19.293], [5.301, 3.98, 19.239], [0.494, 9.446, 15.726], [8.106, 5.753, 23.41], [9.26, 0.498, 22.98], [5.267, 0.505, 21.397], [1.42, 2.245, 21.885], [8.838, 7.355, 18.136], [5.296, 9.246, 23.344], [6.584, 0.579, 17.778], [6.672, 5.747, 21.882], [2.597, 2.165, 17.202], [7.788, 3.998, 21.602], [9.372, 4.33, 17.888], [2.858, 5.747, 23.408], [5.079, 7.319, 19.249], [6.675, 9.249, 21.881], [1.254, 2.135, 19.821], [5.852, 10.145, 14.673], [7.759, 9.256, 18.059], [9.292, 2.245, 19.371], [4.005, 7.492, 22.972], [1.42, 5.742, 21.884], [8.109, 9.248, 23.408], [2.319, 5.903, 17.699], [0.046, 5.749, 23.356], [6.672, 2.248, 21.887], [0.989, 7.58, 17.559], [1.25, 0.597, 17.679], [6.288, 9.171, 19.646], [4.168, 2.374, 18.623], [6.462, 5.775, 19.726], [3.605, 2.961, 15.604], [9.125, 9.337, 19.582], [3.619, 5.608, 16.191], [8.108, 2.247, 23.416], [5.296, 5.746, 23.349], [0.048, 2.244, 23.359], [2.536, 3.994, 21.6], [3.065, 8.516, 15.512], [10.039, 3.703, 14.057], [4.632, 7.371, 15.918], [7.682, 5.744, 17.456], [7.908, 8.237, 13.104], [8.82, 2.477, 16.142], [1.17, 9.258, 19.74], [0.906, 2.632, 16.036], [6.205, 7.434, 17.565], [3.48, 0.561, 16.278], [9.994, 4.106, 15.831], [8.17, 8.855, 16.035], [8.523, 7.884, 10.391], [6.515, 2.315, 19.782], [9.996, 7.621, 15.942], [7.082, 7.159, 11.597], [10.257, 0.844, 15.949], [7.009, 8.714, 14.555], [2.562, 4.502, 14.728], [1.878, 3.955, 18.106], [5.34, 4.058, 12.168]]}, "run_times": ["melt and quench of 2 cells with the learned potential PET-MAD, 64 runs (165 atoms): 2,012 to 5,506 s each on 4 vCPUs (AMD EPYC, Intel Xeon).", "r²SCAN relaxation, 127 runs (165 atoms): 102 to 1,129 s each on 16 vCPUs (AMD EPYC, Intel Xeon).", "HSE06 single point, 4 runs (165 atoms): 474 to 1,427 s each on 16 vCPUs (AMD EPYC, Intel Xeon)."]}